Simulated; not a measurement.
{"formula": "KDyO2", "space_group": "R-3m", "property": "refractive index and optical absorption", "method": {"name": "r²SCAN by independent particles, moved to HSE06's gap, without excitons, local fields, phonons or spin–orbit coupling", "program": "our DFT code", "known_error": "We have no test with 4f electrons held in the core, and in our tests on 54 other crystals with direct gaps over 1.2 eV, it missed the refractive index measured below the gap by 3% on average."}, "notes": ["The 4f electrons of Dy are held in the core, so every transition from or to them is missing, and the real crystal can absorb light below these onsets.", "Coordinates of k are in the reciprocal axes of the conventional cell.", "The remaining notes are on the crystal's structure and ground state.", "Dy is calculated as trivalent, with its 4f electrons held in the core, so their moment and levels are left out. Its PAW file is pslibrary's, regenerated with an added f projector that was set by agreement with VASP.", "The gap in r²SCAN is usually too narrow, but the 4f levels that are left out, above all Pr's and Tb's, can really lie inside a wide gap, and make the real one narrower still."], "values": {"refractive_index_at_long_wavelengths": 1.81, "electronic_permittivity": 3.29, "refractive_index_at_589_nm": 1.84, "refractive_index_at_589_nm_by_polarisation": {"across c": 1.87, "along c": 1.79}, "birefringence_at_long_wavelengths": 0.074, "birefringence_at_589_nm": 0.079, "abbe_number": 41, "onset_of_direct_absorption_at_1_per_μm_eV": 5.66, "onset_above_band_gap_eV": 0.13, "onset_of_direct_absorption_at_10_per_μm_eV": 5.76, "direct_absorption_at_589_nm_per_μm": 0, "efficiency_of_an_ideal_solar_cell_0.5_μm_thick_by_direct_absorption_percent": 0.0}, "structure": {"cell": {"a": 3.453, "c": 18.583}, "sites": [["K", "3a", 0, 0, 0], ["Dy", "3b", 0, 0, 0.5], ["O", "6c", 0, 0, 0.2287]], "relaxed_in": "r²SCAN", "starting_structure": "a calculated one from the Materials Project"}, "ground_state": {"method": "r²SCAN", "program": "our DFT code", "energy_above_hull_meV_per_atom": 0, "magnetic_order_without_4f_moments": "none"}, "notes_on_the_results": {"notes": ["Every transition is moved up by 0.93 eV, which makes the least direct gap 5.66 eV, as in HSE06. The band gap in HSE06 is 5.53 eV, and without phonons nothing is absorbed between the two.", "The transition across r²SCAN's least direct gap, at the zone-boundary point k = (0, 0.5, 1), is allowed: its Kane energy 2|p|²/m is 2.38 eV, as a mean over polarisations (2.5 across c and 2.1 along c). That is summed over the 2 transitions within about 0.03 eV of the lowest.", "Up to 13 eV, the mean ε₂, smoothed by 0.1 eV, has 5 peaks, of which the lowest in energy and the most prominent are 2.9 at 6.9 eV, 2.9 at 8.1 eV, 4.1 at 10.0 eV and 4.1 at 11.6 eV.", "The onsets share the error of HSE06's gap. In our tests on crystals other than halides to which it gave 4 to 6 eV, HSE06 missed 14 measured band gaps by 0.4 eV on average, nearly always too narrow, and 28 edges of absorption by as much, either way."]}, "run_times": {"this_property": ["Our DFT code, HSE06 single point with band energies (4 atoms, 100 k-points, bands at 3 k-points): 17 s on 16 vCPUs (AMD EPYC).", "Our DFT code, r²SCAN single point with independent-particle optics (4 atoms, 256 k-points, 35 bands, k·p interpolation between the k-points): 17 s on 4 vCPUs (Intel Xeon).", "Our DFT code, r²SCAN single point with independent-particle optics (4 atoms, 256 k-points, 1 k-point for the optics, 14 empty bands): 6 s on 4 vCPUs (Intel Xeon).", "Together these used 6.1 vCPU-minutes."]}}